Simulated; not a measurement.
{"formula": "Ge5TeSe4", "space_group": "C2/m", "property": "infrared spectrum", "method": {"name": "r²SCAN, from the harmonic vibrations at Γ and the Born charges", "program": "dft", "known_error": "In our tests of r²SCAN on 200 measured infrared and Raman lines of 41 crystals, half of the frequencies were within 1.6% and nine in ten within 7%, soft ones worst, but no intensity was compared with a measurement."}, "notes": ["By symmetry, the optical modes are 8Ag + 4Bg, seen in Raman spectra alone; and 5Au + 10Bu, seen in infrared spectra alone.", "Only a few kinds of bond are examined in naming a mode's motion, so it may also stretch others.", "The lines are at their harmonic, transverse frequencies, and a negative one is imaginary. Stability away from Γ wasn't calculated. Intensities are areas, averaged over directions and for a mole of the formula as it's written. A relative one has the largest as 100, and is null where symmetry forbids the line. Brackets give the direction of the field that is absorbed. Only the main shares of the kinetic energy are given.", "The values leave out spin–orbit coupling."], "caution": "Some of these results are doubtful; see the notes after them.", "values": {"infrared_active_lines": 15, "strongest_line_cm-1": null}, "structure": {"cell": {"a": 13.344, "b": 4.028, "c": 9.889, "beta": 119.41}, "sites": [["Ge", "2a", 0, 0, 0], ["Ge", "4i", 0.2057, 0, 0.8047], ["Ge", "4i", 0.4012, 0, 0.6166], ["Te", "2c", 0, 0, 0.5], ["Se", "4i", 0.2017, 0, 0.2914], ["Se", "4i", 0.406, 0, 0.1058]], "relaxed_in": "r²SCAN", "starting_structure": "a calculated one from the Alexandria database"}, "ground_state": {"method": "r²SCAN", "program": "dft", "energy_above_hull_meV_per_atom": 104, "magnetic_order": "none"}, "notes_on_the_results": {"notes": ["In r²SCAN the least direct gap is only 0.18 eV, under our limit of 0.3 eV, below which the response to a field may not be converged. So the spectrum's numbers are only as calculated, and the instability is unsure too. None but the number of lines counts as a value.", "The mode at 115i cm⁻¹ would give the strongest line if its frequency were real. The second strongest line, at 110i cm⁻¹, is 96% as strong as the strongest, so a small error could make them change places.", "The Born charges, as means over directions and each element's atoms, are 7.54 for Ge, −7.15 for Te and −7.63 for Se.", "An imaginary frequency means that in r²SCAN the crystal would distort along that vibration. Moving the atoms along the vibration at 115i cm⁻¹ would lower the space group to C2.", "The remaining notes are on the crystal's structure and ground state.", "In r²SCAN, a gap as narrow as this crystal's is often half the real one, or less."]}, "run_times": {"this_property": ["r²SCAN DFPT Γ-point phonons, permittivity and Born charges with their ground state (10 atoms, 189 k-points, 576-point k-mesh for the density and further k-points of its own for the field's response): 7.0 min on 16 vCPUs (AMD EPYC)."]}}